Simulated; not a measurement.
{"formula": "BeGeN2", "space_group": "Pna2_1", "property": "spin–orbit splittings at the band edges", "method": {"name": "r²SCAN with spin–orbit coupling", "program": "dft", "known_error": "In our tests on 11 semiconductors with no atom heavier than tellurium, r²SCAN's split-off energies were typically 5% under the measured ones (in Carrier and Wei, arXiv:cond-mat/0403409), while its gaps are usually too narrow, and its spin splittings have had only one test against measurement (Sakano et al., arXiv:1205.3005)."}, "notes": ["The bands, and so the gap, were made self-consistent with spin–orbit coupling, with no atom moved.", "The remaining notes are on the crystal's structure and ground state.", "The gap in r²SCAN is typically 20 to 30% too narrow, by our tests."], "structure": {"cell": {"a": 5.144, "b": 5.906, "c": 4.837}, "sites": [["Be", "4a", 0.0803, 0.1251, 0], ["Ge", "4a", 0.09, 0.6245, -0.0002], ["N", "4a", 0.0739, 0.1171, 0.366], ["N", "4a", 0.0892, 0.6326, 0.3856]], "relaxed_in": "r²SCAN", "starting_structure": "a calculated one from the Materials Project"}, "values": {"r²SCAN_gap_without_the_coupling_eV": 4.14, "r²SCAN_gap_with_the_coupling_eV": 4.14, "valence_top_at": "Γ", "conduction_bottom_at": "Γ", "valence_spin_splitting_meV": 0, "valence_spin_splitting_coefficient_α_eV_Å": "under 0.05", "conduction_spin_splitting_meV": 0, "conduction_spin_splitting_coefficient_α_eV_Å": "under 0.05"}, "measured": ["Measured on BeGeN2 (Pmc21): band gap 4.9 eV (powder, diffuse reflectance)."], "ground_state": {"method": "r²SCAN", "program": "dft", "energy_above_hull_meV_per_atom": 0, "magnetic_order": "none"}, "notes_on_the_results": {"notes": ["Without the coupling, the valence edge at Γ has three levels within 84 meV. With it, the second pair of levels there lies 57 meV lower than the first, and the third 88 meV lower. The closest fit to one threefold level has a split-off energy of 20 meV. That doesn't count as a value, since unrelated levels can fit so small an energy by chance.", "Without the coupling, the conduction edge isn't a threefold level that lies clear of the other bands, so it gets no split-off energy.", "Spins at the valence edge: the band's two branches lie within 1 meV of each other. Near Γ they have no splitting that is linear in k, or one with a coefficient under 0.05 eV Å.", "Spins at the conduction edge: the band's two branches lie within 1 meV of each other. Near Γ they have no splitting that is linear in k, or one with a coefficient under 0.05 eV Å."]}, "run_times": {"this_property": ["r²SCAN+SOC single point with band energies (16 atoms, 72 k-points, with a search for the band edges): 70 s on 16 vCPUs (AMD EPYC)."]}}